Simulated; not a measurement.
{"formula": "Ba2CuPaS5", "space_group": "Cmc2_1", "property": "electric field gradients and quadrupole couplings", "method": {"name": "r²SCAN+rVV10", "program": "dft", "known_error": "In our tests on 74 crystals, 83 quadrupole couplings of various elements lay typically 10% from the measured ones, and within 25% four times in five, though small ones can be far off."}, "notes": ["The gradients are for atoms at rest. Vzz is the tensor's principal value of largest size. A coupling is the size of eQVzz/h, for the isotope's tabulated quadrupole moment Q (Stone, IAEA, INDC(NDS)-0833, 2021). A site's number counts its element's sites in the structure's order.", "Spin–orbit coupling is left out, which can move the gradients at and beside Pa. In our tests it moved some heavy elements' by next to nothing, and Bi's in Bi₂Se₃ by over half.", "The remaining notes are on the crystal's structure and ground state.", "Few compounds of Pa have been made, so a missing competing phase is likelier than usual.", "r²SCAN+rVV10 puts Cu's and Ag's filled d levels too high, so such a compound's gap is typically 0.6 to 1.1 eV too narrow, and can close.", "With spin–orbit coupling a gap in r²SCAN+rVV10 is usually too narrow, so it needn't be nearer the real one than the gap without."], "caution": "Some of these results are doubtful; see the notes after them.", "structure": {"cell": {"a": 4.11, "b": 17.408, "c": 12.829}, "sites": [["Ba", "4a", 0, 0.1128, 0], ["Ba", "4a", 0, 0.1161, 0.3563], ["Cu", "4a", 0, 0.4362, 0.2668], ["Pa", "4a", 0, 0.1908, 0.6721], ["S", "4a", 0, 0.0441, 0.6763], ["S", "4a", 0, 0.3018, 0.0339], ["S", "4a", 0, 0.3059, 0.312], ["S", "4a", 0, 0.3399, 0.677], ["S", "4a", 0, 0.5001, 0.421]], "relaxed_in": "r²SCAN+rVV10", "starting_structure": "a calculated one from the Alexandria database"}, "values": {"sites": {"Ba1": {"Vzz_1e21_V_per_m2": 9.53, "asymmetry": 0.89, "isotope": "137Ba", "quadrupole_coupling_size_MHz": 54.4, "highest_NQR_line_MHz": 30.6}, "Ba2": {"Vzz_1e21_V_per_m2": 8.92, "asymmetry": 0.33, "isotope": "137Ba", "quadrupole_coupling_size_MHz": 50.9, "highest_NQR_line_MHz": 25.9}, "Cu": {"Vzz_1e21_V_per_m2": -4.19, "asymmetry": 0.87, "Vzz_axis": "towards a neighbouring S", "isotope": "63Cu", "quadrupole_coupling_size_MHz": 22.3, "highest_NQR_line_MHz": 12.5}, "Pa": {"Vzz_1e21_V_per_m2": null}, "S1": {"Vzz_1e21_V_per_m2": -5.17, "asymmetry": 0.9, "isotope": "33S", "quadrupole_coupling_size_MHz": 8.68, "highest_NQR_line_MHz": 4.89}, "S2": {"Vzz_1e21_V_per_m2": -2.11, "asymmetry": 0.11, "isotope": "33S", "quadrupole_coupling_size_MHz": 3.54, "highest_NQR_line_MHz": 1.77}, "S3": {"Vzz_1e21_V_per_m2": 2.05, "asymmetry": 0.36, "isotope": "33S", "quadrupole_coupling_size_MHz": 3.43, "highest_NQR_line_MHz": 1.75}, "S4": {"Vzz_1e21_V_per_m2": 1.27, "asymmetry": 0.24, "isotope": "33S", "quadrupole_coupling_size_MHz": 2.13, "highest_NQR_line_MHz": 1.08}, "S5": {"Vzz_1e21_V_per_m2": 5.56, "asymmetry": 0.37, "isotope": "33S", "quadrupole_coupling_size_MHz": 9.33, "highest_NQR_line_MHz": 4.77}}}, "ground_state": {"method": "r²SCAN+rVV10", "program": "dft", "energy_above_hull_meV_per_atom": 0, "magnetic_order": "none"}, "notes_on_the_results": {"notes": ["In 10²¹ V/m², Vzz comes out as +32.6 (asymmetry 0.81) at Pa. That isn't given as a value, since the f shell may be partly filled, and this calculation can't be relied on for which of its orbitals are filled.", "By Löwdin's projections, Cu's d orbitals hold 9.71 electrons, and dxy + dx²−y² − (dxz + dyz)/2 − dz² is −0.01, with z along the axis of Vzz. These counts move charge from anions to cations, so they compare only between sites with like neighbours, and to about 0.03 electron. A positive imbalance makes Vzz more positive, but uneven p orbitals, which aren't counted, often outweigh it.", "Where the asymmetry is near 1, Vzz's sign and axis say little."]}, "run_times": {"this_property": ["r²SCAN+rVV10 single point with electric field gradients (18 atoms, 120 k-points): 31 s on 16 vCPUs (AMD EPYC).", "r²SCAN+rVV10 single point (18 atoms, 120 k-points): 34 s on 16 vCPUs (AMD EPYC).", "Together these used 17 vCPU-minutes."]}}